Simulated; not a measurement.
{"formula": "Y2PdGe3", "space_group": "Fmmm", "property": "Bader charges", "method": {"name": "r²SCAN, with Bader's analysis of the density", "program": "our DFT code", "known_error": "In our tests on over 100 crystals, our DFT code's and VASP's mean charges of an element differed by 0.01 e in the median, and by about 0.3 e at most, in perchlorates, where our DFT code's match a calculation with all the electrons."}, "notes": ["Sites are numbered by element in the order of the structure's list, and are given only where an element's atoms differ by 0.05 e or more.", "A Bader charge is not an oxidation state: in a salt it's usually smaller, and in an alloy it also counts how the atoms share the space.", "Our own script averages the atoms' charges, and gives any maximum of the density on a bond between two like atoms of a non-metal or metalloid to those atoms.", "Electrons between the atoms, as in an electride, count as an atom's unless the density has a maximum there."], "structure": {"cell": {"a": 8.15, "b": 8.379, "c": 14.51}, "sites": [["Y", "8f", 0.25, 0.25, 0.25], ["Y", "8g", 0.246, 0, 0], ["Pd", "8i", 0, 0, 0.3329], ["Ge", "8i", 0, 0, 0.1673], ["Ge", "16m", 0, 0.2468, 0.4162]], "relaxed_in": "r²SCAN", "starting_structure": "a calculated one from the Alexandria database"}, "values": {"mean_charges_e": {"Y": 1.72, "Pd": -1.13, "Ge": -0.77}, "charges_of_unlike_sites_e": {"Y1": 1.75, "Y2": 1.7}, "mean_basin_volumes_Å3": {"Y": 16.2, "Pd": 23.5, "Ge": 22.7}}, "ground_state": {"method": "r²SCAN", "program": "our DFT code", "energy_above_hull_meV_per_atom": 2, "magnetic_order": "none"}, "run_times": {"this_property": ["Our DFT code, r²SCAN single point with Bader charges (12 atoms, 360 k-points): 11 s on 16 vCPUs (AMD EPYC)."]}}